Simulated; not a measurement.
{"subject": "InAlP₂ with Si on 3.12% of the Al sites (3.4×10²⁰ cm⁻³)", "series": ["Dopants on 3.12% of the Al sites of InAlP₂ (3.4×10²⁰ cm⁻³)", "Si on Al in InAlP₂"], "host": {"name": "InAlP₂", "space_group": "P-4m2", "conventional_vectors_ang": {"a": [0.0, -4.016, 0.0], "b": [4.016, 0.0, 0.0], "c": [0.0, 0.0, 5.694]}, "about": "Its lattice was relaxed beforehand in our DFT code, with r²SCAN. It's an ordered model of an alloy whose real crystals are usually disordered.", "conduction_edge_at": "M", "valence_edge_at": "Γ"}, "cell": {"about": "One neutral dopant in a periodic cell with the undoped lattice, so the dopants form an ordered array, all of them substitutional, with no pairs, clusters or compensating defects. It doesn't show whether so much can be dissolved, or how much of it would be active in a real sample. In particular, one neutral dopant can't form a negative DX centre by taking another's electron.", "formula": "In32Al31P64Si", "nearest_dopants_apart_ang": 16.1, "vectors_ang": [[16.066, 0.0, 0.0], [0.0, 16.066, 0.0], [8.033, 8.033, 11.388]]}, "structure": {"method": "r²SCAN in VASP 6.6.1 (our patched build), on a k-mesh of 3×3×3, through Γ, with our own optimiser. PBEsol first relaxed 6 starts with no symmetry in a cell of 64 atoms: the dopant on its site, with its neighbours moved out or in, with a bond broken in either of two ways, and shaken. r²SCAN then relaxed the lowest few there, each with the symmetry that it nearly had, and the best once more with no symmetry and a bond stretched. The lowest, and up to three others that might be lower at this concentration, were then relaxed in this cell. A form with less symmetry is taken only if it's lower by about 0.03 eV. In r²SCAN, a dopant whose valence differs from the replaced atom's began with a moment, and unless one is given lost it, or was lower without it. A hybrid's own relaxation, which wasn't run, might trap a carrier that this leaves free.", "site": "Al site, beside 4 P", "point_group": "-42m", "keeps_the_site's_symmetry": true, "dopant's_move_ang": 0.0, "bonds_ang": ["P 2.305", "P 2.305", "P 2.305", "P 2.305"], "the_replaced_atom's_bonds_ang": ["P 2.389", "P 2.389", "P 2.389", "P 2.389"], "atoms_near_the_dopant_ang": ["Si 0.000 0.000 0.000", "P -1.931 0.000 -1.259", "P 0.000 -1.931 1.259", "P 0.000 1.930 1.259", "P 1.930 0.000 -1.259", "Al 0.000 4.003 -0.023", "Al 0.000 -4.003 -0.023", "Al 4.003 0.000 0.023", "Al -4.003 0.000 0.023", "In -1.992 -2.022 -2.852", "In 2.022 1.992 2.852", "In -1.992 2.022 -2.852", "In 2.022 -1.992 2.852", "In 1.992 -2.022 -2.852", "In 1.992 2.022 -2.852", "In -2.022 1.992 2.852", "In -2.022 -1.992 2.852"]}, "lattice_strain": {"no_result": "It's left out, as this cell's k-mesh is too coarse. "}, "bands": {"method": "Each method is a self-consistent run in VASP 6.6.1 (our patched build) on the structure above, with a Gaussian smearing of 0.08 eV and no spin–orbit coupling. Our own script unfolds its orbitals by projecting them on the host's Bloch states. A doped cell's band edge is where most of the weight of the host's edge state has gone, so the dopant's own states may lie in the gap beyond it. Where the dopant splits degenerate states, an edge or valley is the mean of those that fold onto one k-point of the cell. Changes are from the same cell with no dopant, and an edge's own shift is against the mean potential at the cores of the host's atoms beyond the dopant's neighbours. A share on an atom is that of the weight within all the atoms' spheres. Carriers count as free where over half of their orbital (or 35%, if that gives a whole number of them) lies on the host's few states nearest the edge, or nearly all on its nearest dozen, and the edge itself holds some. Two filled orbitals that share one such state evenly count as one. The plane waves reach 330 eV, with the PAW files Al_GW, In_d_GW, P_GW and Si_GW. The undoped host's Fermi surface for that many carriers comes from fine k-meshes of its primitive cell, in the same method, at 0 K, and gives the rigid bands' values. The unfolded band's shift and slope at 4 pairs of k-points then give the values with the dopant, and those with the same carriers in a uniform background in its place. Those points lie away from the array's Bragg planes, on HSE06's surface for the nearest of 0.5, 1, 2 or 3 carriers in the cell. An ordered array also slows an orbital just by mixing in the host's states that it folds nearby, as a random alloy wouldn't. So the slope is divided by that which the same mixture of up to 14 of the nearest would have in the rigid bands. The Fermi level and the edges keep the array's repulsion between those states, except among nearly level ones, whose mean is taken. The optical mass is ne²/ε₀ωp², with ωp unscreened, so a measured plasma edge lies lower by about √ε∞. It has no enhancement by phonons. None of these functionals has the carriers' dynamical screening, which narrows a real doped crystal's gap, and only the hybrid has part of their exchange.", "known_error": "The masses missed our check against measured plasma energies: for 10 pairs of host and dopant, HSE06's median error was 32%, and the meta-GGAs' 19 to 34%. In HSE06, Mo in In₂O₃ got no mass, and counts as a miss. P in Ge was within 1%, Sn in In₂O₃ about 10% too light, C in GaAs 45% too heavy, and Nb in SrTiO₃ 65% too light. Two labs' masses for Al in ZnO themselves differ by a factor of 1.8. The rise of the absorption edge, or of the Fermi level over the valence edge, missed our check: for 10 donors in oxides and GaN, HSE06's was always above the measured one, by a median of 0.24 eV, or 82%, and the meta-GGAs' by 0.23 to 0.29 eV. It had the right order in 39 of the 41 pairs of one lab's samples that differ by over 0.05 eV. The gap's narrowing by carriers missed our check: for Si in β-Ga₂O₃ and Zn in GaAs, HSE06 gave only about 12% of that inferred from measurements, and the meta-GGAs about 5%. In our tests on F in ZnO and Al in Si, a cutoff of 620 eV with finer grids moved the meta-GGAs' change of gap, Fermi level and mass by at most 1%. For Al in 54 atoms of Si, a finer k-mesh moved HSE06's by 3%, 1% and under 1%. The array's shape matters. For 147 dopants in two shapes of cell, scaled to one concentration, r²SCAN's change of gap differed by a median of 0.012 eV (28% of it), and for one in ten by over 0.04 eV, or more than its own size. Between two shapes of cell, for 120 donors and acceptors in r²SCAN, the dopant's effect on the Fermi level differed by a median of 0.006 eV (2% of its depth), and for one in ten by over 0.04 eV (9%). Its effect on the mass differed by under 4% of the mass for nine in ten. ", "r²SCAN, a meta-GGA": {"k_mesh": "3×3×3, through Γ", "spin": "It was run without spin.", "outcome": "Each dopant gives 1 free electron to the host's conduction band, or 3.4×10²⁰ cm⁻³.", "undoped_gap_eV": 1.919, "gap_change_eV": -0.027, "conduction_edge": {"shift_eV": -0.039, "weight_kept_percent": 95, "on_the_dopant_percent": 2.5}, "valence_edge": {"shift_eV": -0.012, "weight_kept_percent": 99, "on_the_dopant_percent": 0.1}, "next_valleys": [{"band": "conduction", "at": "0.21 of the way from Γ to Z", "from_the_edge_when_undoped_eV": 0.133, "change_eV": -0.036}, {"band": "conduction", "at": "R", "from_the_edge_when_undoped_eV": 0.264, "change_eV": 0.001}], "free_electrons": {"with_the_dopant": {"fermi_level_above_the_conduction_edge_eV": 0.158, "fermi_level_above_the_valence_edge_eV": 2.05, "optical_mass_in_electron_masses": 0.456, "unscreened_plasma_energy_eV": 1.01}, "undoped_in_a_uniform_background": {"gap_change_eV": -0.005, "fermi_level_above_the_conduction_edge_eV": 0.182, "optical_mass_in_electron_masses": 0.423, "unscreened_plasma_energy_eV": 1.05}, "undoped_with_rigid_bands": {"fermi_level_above_the_conduction_edge_eV": 0.182, "optical_mass_in_electron_masses": 0.423, "optical_mass_by_axis": {"across c": 0.515, "along c": 0.312}, "unscreened_plasma_energy_eV": 1.05, "states_at_the_fermi_level_per_eV_cm3": 3.5e+21}, "rigid_bands'_change_with_spin_orbit_coupling": {"fermi_level's_depth_eV": 0.023, "optical_mass_percent": 2}}, "band_at_the_fermi_surface": {"slope_over_the_undoped_band's": 0.93, "at_each_pair_of_k_points": [0.94, 0.93, 0.93, 0.93], "with_only_the_seven_nearest_put_down_to_the_array": 0.92, "with_the_array's_own_slowing": 0.89, "weight_kept_percent": 85, "on_the_dopant_percent": 5.3, "mostly_in_its_shell": "p", "on_the_replaced_atom_when_undoped_percent": 0.6}}, "TASK, a meta-GGA made for band gaps": {"k_mesh": "3×3×3, through Γ", "spin": "It was run without spin.", "outcome": "Each dopant gives 1 free electron to the host's conduction band, or 3.4×10²⁰ cm⁻³.", "undoped_gap_eV": 2.309, "gap_change_eV": -0.031, "conduction_edge": {"shift_eV": -0.043, "weight_kept_percent": 99, "on_the_dopant_percent": 0.4}, "valence_edge": {"shift_eV": -0.012, "weight_kept_percent": 99, "on_the_dopant_percent": 0.1}, "next_valleys": [{"band": "conduction", "at": "0.21 of the way from Γ to Z", "from_the_edge_when_undoped_eV": 0.373, "change_eV": -0.056}, {"band": "conduction", "at": "R", "from_the_edge_when_undoped_eV": 0.367, "change_eV": 0.007}], "free_electrons": {"with_the_dopant": {"fermi_level_above_the_conduction_edge_eV": 0.297, "fermi_level_above_the_valence_edge_eV": 2.575, "optical_mass_in_electron_masses": 0.544, "unscreened_plasma_energy_eV": 0.929}, "undoped_in_a_uniform_background": {"gap_change_eV": -0.012, "fermi_level_above_the_conduction_edge_eV": 0.33, "optical_mass_in_electron_masses": 0.503, "unscreened_plasma_energy_eV": 0.966}, "undoped_with_rigid_bands": {"fermi_level_above_the_conduction_edge_eV": 0.329, "optical_mass_in_electron_masses": 0.504, "optical_mass_by_axis": {"across c": 0.589, "along c": 0.39}, "unscreened_plasma_energy_eV": 0.965, "states_at_the_fermi_level_per_eV_cm3": 2.7e+21}}, "band_at_the_fermi_surface": {"slope_over_the_undoped_band's": 0.93, "at_each_pair_of_k_points": [0.93, 0.92, 0.91, 0.94], "with_only_the_seven_nearest_put_down_to_the_array": 0.92, "with_the_array's_own_slowing": 0.88, "weight_kept_percent": 93, "on_the_dopant_percent": 4.4, "mostly_in_its_shell": "p", "on_the_replaced_atom_when_undoped_percent": 0.3}, "notes": ["This method puts another state lowest at the conduction edge's k-point than the others do, so its edge and its change of gap are that state's."]}, "LAK, a meta-GGA made for gaps and bonding": {"k_mesh": "3×3×3, through Γ", "spin": "It was run without spin.", "outcome": "Each dopant gives 1 free electron to the host's conduction band, or 3.4×10²⁰ cm⁻³.", "undoped_gap_eV": 2.322, "gap_change_eV": -0.027, "conduction_edge": {"shift_eV": -0.039, "weight_kept_percent": 95, "on_the_dopant_percent": 2.8}, "valence_edge": {"shift_eV": -0.012, "weight_kept_percent": 99, "on_the_dopant_percent": 0.1}, "next_valleys": [{"band": "conduction", "at": "0.21 of the way from Γ to Z", "from_the_edge_when_undoped_eV": 0.137, "change_eV": -0.052}, {"band": "conduction", "at": "R", "from_the_edge_when_undoped_eV": 0.323, "change_eV": -0.007}], "free_electrons": {"with_the_dopant": {"fermi_level_above_the_conduction_edge_eV": 0.147, "fermi_level_above_the_valence_edge_eV": 2.443, "optical_mass_in_electron_masses": 0.475, "unscreened_plasma_energy_eV": 0.994}, "undoped_with_rigid_bands": {"fermi_level_above_the_conduction_edge_eV": 0.172, "optical_mass_in_electron_masses": 0.448, "optical_mass_by_axis": {"across c": 0.553, "along c": 0.325}, "unscreened_plasma_energy_eV": 1.02, "states_at_the_fermi_level_per_eV_cm3": 3.7e+21}}, "conduction_band_at_the_level_that_0.5_electrons_for_each_dopant_would_reach": {"slope_over_the_undoped_band's": 0.94, "at_each_pair_of_k_points": [0.92, 0.92, 0.92, 0.99], "with_only_the_seven_nearest_put_down_to_the_array": 0.94, "with_the_array's_own_slowing": 0.91, "weight_kept_percent": 88, "on_the_dopant_percent": 5.4, "mostly_in_its_shell": "s", "on_the_replaced_atom_when_undoped_percent": 0.6}}, "no_result": {"HSE06": "It wasn't run in this cell."}, "agreement": "The methods agree on the number of free carriers. At the undoped lattice the gap narrows in r²SCAN, TASK and LAK. Against the rigid bands', the optical mass changes by no more than 8% in r²SCAN and LAK, and rises in TASK. That difference may be due to the correction for the array, rather than to the functionals."}, "run_times": ["PBEsol relaxation of a doped cell in VASP, 6 runs (64 atoms): 207 to 402 s each on 8 vCPUs (AMD EPYC).", "r²SCAN relaxation of a doped cell in VASP, 3 runs (64 to 128 atoms): 1,075 to 3,339 s each on 32 vCPUs (AMD EPYC, Intel Xeon).", "r²SCAN bands of the doped cell in VASP (128 atoms): 1,807 s on 32 vCPUs (AMD EPYC).", "r²SCAN bands of the undoped cell in VASP (128 atoms): 2,652 s on 32 vCPUs (AMD EPYC).", "r²SCAN bands of the undoped cell with carriers in a uniform background in VASP (128 atoms): 2,495 s on 32 vCPUs (Intel Xeon).", "TASK bands of the doped cell in VASP (128 atoms): 3,369 s on 32 vCPUs (AMD EPYC).", "TASK bands of the undoped cell in VASP (128 atoms): 2,359 s on 32 vCPUs (AMD EPYC).", "TASK bands of the undoped cell with carriers in a uniform background in VASP (128 atoms): 3,772 s on 32 vCPUs (AMD EPYC).", "LAK bands of the doped cell in VASP (128 atoms): 2,496 s on 32 vCPUs (Intel Xeon).", "LAK bands of the undoped cell in VASP (128 atoms): 2,000 s on 32 vCPUs (Intel Xeon).", "r²SCAN stress of the doped cell in VASP (128 atoms): 3,206 s on 32 vCPUs (AMD EPYC).", "r²SCAN stress of the undoped cell in VASP (128 atoms): 1,958 s on 32 vCPUs (AMD EPYC)."]}